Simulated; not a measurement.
{"material": "amorphous SiO₂/largely crystalline HfO₂ with an oxide layer of Nb, at 10.9×10¹⁴ cations/cm²", "family": "thinner and thicker dipole layers between amorphous silica and largely crystalline hafnia", "design": {"dopant": "Nb", "codopant": null, "share": 50, "cations": 12}, "added_cations_1e14_per_cm2": {"Nb": 10.88}, "method": "Learned potentials made this structure. NEP89 quenched the two films, and PET-MAD relaxed them, and then, with every mass set to 25 u, melted the middle of the stack at 5000 K, held it at 3200 K for 4.5 ps, cooled it to 1400 K in 9 ps and then to 100 K, and relaxed it. r²SCAN at 500 eV (PAW, Γ point, dipole correction) then relaxed it for up to 12 steps, towards 0.12 eV/Å. Atoms tagged 0 stayed where the potentials put them, and those tagged 2 moved as one body. The undoped stacks' and crystalline oxides' values were calculated beforehand in the DFT code, with the same PAW files. A threshold shift is the vacuum step of a blank, which is the same stack with a layer of HfO₂, less this stack's. The blank's layer has as many cations as this one. What HSE06 adds to the blank is taken from a blank with eight. No cell was tested for whether bonds still join the silica to the hafnia.", "check_against_measurements": "At this dose the method failed its check. With La, Al and Y, mean shifts from the blank were 0.37 V off, where predicting no shift gives 0.29, though the three came out in the measured order. From the stack with no layer, which wasn't the check's zero, they were 0.20 V off. The measured values were interpolated or scaled from other doses, and the other elements and quantities are unchecked at this one. No measured shift was compared for Nb.", "limits": "There is no silicon channel, gate metal or fixed charge, and the layer was put at the interface by hand. The potentials have no explicit long-range electrostatics. PET-MAD's energies favour large dipoles more than r²SCAN's do, so it probably exaggerates differences between layers. The slab's free faces can set its gap. The melt's height is fixed by an assumed volume for each oxide, which the added thickness mostly repeats.", "note": "This is one small glass. Its step scatters from glass to glass by 0.6 to 1.2 V, depending on the layer, so only the mean of many is a prediction. A state's shares are as the DFT code divides it among the atoms, and another division would give other shares.", "zero_of_the_shifts": "The blank only adds HfO₂ to HfO₂, which should shift nothing, yet its vacuum step lies 0.41 ± 0.05 V from that of the stack with no layer, for an unknown cause. So the zero of these shifts is unsure by about that much, and those from the blank were mostly more negative than the measured ones.", "threshold_shift_of_all_cells_V": {"mean": -0.447, "standard_error": 0.063, "cells": 127, "mean_from_the_stack_with_no_layer": -0.03}, "r2SCAN": {"vacuum_step_hafnia_less_silica_eV": -1.772, "slab_gap_eV": 3.116, "highest_filled_state_shares": {"O": 0.95, "Si": 0.01, "Hf": 0.0, "Nb": 0.03}, "lowest_empty_state_shares": {"O": 0.33, "Si": 0.0, "Hf": 0.02, "Nb": 0.65}, "threshold_shift_V": 0.415, "largest_force_left_eV_per_angstrom": 0.114, "dopants": {"Nb": {"effective_coordination_number": 4.69, "oxygen_bond_angstrom": 1.92, "share_of_its_oxygens_on_Si": 0.17, "share_of_its_oxygens_on_Hf": 0.48}}, "Si_O_Si_bridges": 44, "oxygens_on_one_Si": 9, "O_O_bonds": 0}, "structure_from_the_learned_potentials": {"cell_angstrom": [10.5, 10.5, 31.0], "elements": "O Si O Si O O O Si Si Si Si O O O O O O O Si O O O O O O O O Si Si O O O Si Si Si Si O O O O O Si O Si Si O O Si O O O Si Si Si O O Si O O O O O O O O O O Si Si O O Si O O O O Hf O Hf O Hf O O O O O O O Hf O O O O Hf O Hf Hf Hf Hf Hf O O O O O O O O Hf Hf O O O O O O O O Hf Hf O O Hf O Hf O O Hf O Hf O Hf O O Hf O Hf O Hf Hf O Hf O O O O Nb O O Nb Nb O Nb O O O O O O O Nb O Nb O O Nb O O O O O O O Nb O O Nb O O Nb Nb Nb O O O O", "tags": "111000110111011110001100110111010010110011110001111000000001000001000001122112111111121221121221221122221211112111222112122222222112112122121122111111111111111111111111111111111111111111", "positions_angstrom": [[9.365, 3.284, 11.114], [3.949, 2.825, 11.49], [7.106, 2.259, 10.071], [8.991, 2.382, 6.183], [5.299, 9.043, 7.082], [9.316, 6.219, 5.097], [4.138, 8.758, 11.715], [9.704, 0.518, 12.998], [4.609, 7.704, 7.665], [2.098, 5.064, 11.124], [8.492, 1.942, 10.921], [1.987, 10.212, 10.118], [9.418, 9.768, 7.444], [2.798, 9.769, 21.908], [7.04, 5.297, 9.539], [2.79, 6.536, 11.035], [4.417, 5.169, 9.235], [3.86, 3.095, 7.97], [1.38, 1.75, 6.542], [6.755, 5.609, 5.09], [2.927, 3.982, 12.021], [4.465, 7.834, 9.276], [10.026, 8.776, 5.096], [5.055, 3.831, 5.831], [5.292, 3.689, 11.126], [9.003, 0.97, 9.648], [8.08, 2.36, 7.537], [4.17, 7.381, 10.816], [9.618, 4.893, 11.154], [8.552, 5.637, 12.092], [10.437, 7.407, 7.295], [10.315, 1.595, 13.993], [5.292, 5.45, 5.763], [2.692, 6.386, 6.114], [2.677, 0.909, 9.25], [8.342, 5.941, 8.723], [5.377, 6.384, 11.276], [9.596, 5.52, 9.643], [0.071, 2.704, 6.455], [8.96, 0.892, 5.478], [1.976, 4.432, 9.617], [0.673, 9.544, 10.81], [0.616, 5.144, 11.733], [8.5, 5.591, 13.771], [9.948, 10.167, 5.946], [8.339, 5.241, 7.282], [8.464, 3.611, 5.264], [7.677, 1.416, 8.777], [7.918, 6.391, 15.171], [9.339, 4.296, 14.247], [8.328, 1.13, 12.32], [4.161, 2.634, 6.448], [5.199, 0.071, 7.597], [8.218, 5.172, 5.663], [0.951, 0.298, 5.944], [2.693, 2.35, 5.776], [10.4, 7.28, 5.664], [2.547, 5.174, 7.207], [3.906, 0.121, 8.575], [10.315, 8.786, 9.668], [8.208, 7.57, 8.564], [5.4, 6.366, 7.13], [3.919, 6.022, 5.08], [6.625, 0.3, 8.305], [1.715, 1.569, 8.105], [3.221, 2.052, 10.252], [4.995, 1.237, 6.471], [9.597, 8.398, 8.294], [3.162, 4.442, 8.535], [3.12, 7.67, 7.008], [1.366, 6.71, 5.262], [5.639, 5.075, 10.316], [8.182, 6.211, 22.111], [1.801, 9.732, 25.916], [1.802, 6.234, 25.92], [10.197, 0.241, 20.03], [3.726, 4.363, 21.783], [1.799, 2.732, 25.916], [6.669, 9.933, 20.743], [7.45, 8.014, 20.482], [3.971, 1.055, 21.782], [1.278, 6.199, 18.346], [2.825, 6.312, 21.936], [5.387, 6.439, 22.288], [5.197, 1.084, 20.012], [4.206, 4.484, 23.907], [2.374, 4.67, 20.219], [9.455, 4.49, 23.905], [2.951, 7.983, 25.492], [5.346, 9.745, 22.292], [8.186, 9.721, 22.142], [9.459, 7.982, 23.907], [7.653, 1.328, 21.05], [2.948, 0.982, 25.489], [6.726, 0.985, 24.103], [6.411, 2.773, 20.331], [0.365, 9.732, 24.387], [5.616, 6.234, 24.391], [4.059, 7.949, 21.663], [9.1, 7.957, 21.82], [9.452, 0.989, 23.904], [1.481, 4.484, 24.102], [9.492, 9.736, 25.855], [9.49, 2.737, 25.856], [4.848, 9.099, 19.967], [9.494, 6.234, 25.862], [2.463, 1.298, 17.017], [2.798, 2.59, 21.814], [9.18, 9.265, 18.59], [9.487, 4.583, 21.764], [6.73, 4.485, 24.101], [7.358, 5.791, 18.902], [7.761, 4.102, 20.973], [4.919, 10.023, 14.333], [4.202, 0.984, 23.906], [7.053, 6.234, 25.919], [4.243, 9.735, 25.864], [0.215, 9.717, 22.263], [6.66, 5.957, 20.726], [8.197, 0.984, 25.488], [2.389, 7.997, 20.107], [4.243, 6.232, 25.86], [8.202, 7.983, 25.491], [1.486, 7.983, 24.1], [2.948, 4.482, 25.49], [7.049, 2.736, 25.918], [6.733, 7.982, 24.102], [5.612, 2.735, 24.39], [7.052, 9.733, 25.917], [9.418, 0.911, 21.801], [4.649, 9.771, 17.291], [5.614, 9.733, 24.391], [10.258, 2.735, 22.202], [6.11, 7.699, 17.356], [0.363, 2.734, 24.387], [9.403, 4.808, 17.421], [8.2, 4.484, 25.49], [1.477, 0.983, 24.1], [6.013, 0.954, 17.75], [0.365, 6.235, 24.391], [5.348, 2.586, 22.266], [0.304, 3.222, 14.925], [4.208, 7.99, 23.909], [4.239, 2.734, 25.859], [7.419, 10.194, 18.816], [10.373, 10.339, 17.467], [4.626, 7.916, 18.433], [5.205, 4.386, 20.457], [4.153, 1.56, 12.506], [5.671, 9.112, 15.833], [3.436, 3.084, 16.144], [0.564, 8.091, 15.913], [0.668, 4.33, 18.087], [4.794, 6.701, 19.812], [0.92, 8.391, 11.93], [6.968, 10.332, 16.206], [6.404, 5.013, 16.638], [5.456, 7.451, 14.808], [6.845, 4.911, 13.644], [2.197, 9.916, 13.661], [5.812, 5.594, 14.989], [10.328, 5.056, 19.978], [0.495, 8.159, 13.794], [2.179, 0.337, 19.536], [8.834, 7.703, 17.523], [1.426, 6.199, 20.388], [1.032, 5.048, 16.006], [6.87, 2.532, 18.444], [3.324, 7.385, 17.158], [4.965, 2.036, 16.441], [4.167, 4.652, 15.222], [2.282, 2.775, 14.75], [2.168, 7.047, 14.323], [1.796, 6.782, 16.119], [9.67, 9.579, 13.75], [0.224, 6.32, 22.128], [8.028, 6.013, 17.211], [0.184, 2.659, 16.82], [9.844, 6.801, 13.761], [1.019, 1.229, 18.057], [1.356, 9.594, 20.618], [3.752, 10.208, 12.909], [0.669, 2.762, 19.188], [0.087, 0.3, 11.641], [10.302, 8.2, 20.101], [2.615, 3.882, 17.609]]}, "structure_after_r2SCAN": {"cell_angstrom": [10.5, 10.5, 31.0], "elements": "O Si O Si O O O Si Si Si Si O O O O O O O Si O O O O O O O O Si Si O O O Si Si Si Si O O O O O Si O Si Si O O Si O O O Si Si Si O O Si O O O O O O O O O O Si Si O O Si O O O O Hf O Hf O Hf O O O O O O O Hf O O O O Hf O Hf Hf Hf Hf Hf O O O O O O O O Hf Hf O O O O O O O O Hf Hf O O Hf O Hf O O Hf O Hf O Hf O O Hf O Hf O Hf Hf O Hf O O O O Nb O O Nb Nb O Nb O O O O O O O Nb O Nb O O Nb O O O O O O O Nb O O Nb O O Nb Nb Nb O O O O", "tags": "111000110111011110001100110111010010110011110001111000000001000001000001122112111111121221121221221122221211112111222112122222222112112122121122111111111111111111111111111111111111111111", "positions_angstrom": [[9.356, 3.331, 11.092], [3.974, 2.827, 11.473], [7.101, 2.243, 10.093], [8.991, 2.382, 6.183], [5.299, 9.043, 7.082], [9.316, 6.219, 5.097], [4.185, 8.768, 11.743], [9.829, 0.622, 12.981], [4.609, 7.704, 7.665], [2.133, 5.074, 11.115], [8.511, 1.968, 10.919], [2.001, 10.206, 10.078], [9.418, 9.768, 7.444], [3.178, 10.028, 21.832], [7.054, 5.291, 9.545], [2.818, 6.545, 11.039], [4.42, 5.165, 9.237], [3.86, 3.095, 7.97], [1.38, 1.75, 6.542], [6.755, 5.609, 5.09], [2.954, 3.984, 12.009], [4.473, 7.839, 9.278], [10.026, 8.776, 5.096], [5.055, 3.831, 5.831], [5.315, 3.697, 11.125], [9.015, 0.996, 9.644], [8.08, 2.36, 7.537], [4.194, 7.4, 10.825], [9.659, 4.928, 11.137], [8.661, 5.726, 12.1], [10.437, 7.407, 7.295], [10.518, 1.748, 13.874], [5.292, 5.45, 5.763], [2.692, 6.386, 6.114], [2.684, 0.916, 9.242], [8.342, 5.941, 8.723], [5.4, 6.394, 11.27], [9.616, 5.545, 9.627], [0.071, 2.704, 6.455], [8.96, 0.892, 5.478], [1.982, 4.432, 9.617], [0.695, 9.562, 10.781], [0.657, 5.14, 11.729], [8.688, 5.684, 13.773], [9.948, 10.167, 5.946], [8.339, 5.241, 7.282], [8.464, 3.611, 5.264], [7.675, 1.419, 8.781], [8.148, 6.518, 15.161], [9.568, 4.421, 14.257], [8.411, 1.191, 12.347], [4.161, 2.634, 6.448], [5.199, 0.071, 7.597], [8.218, 5.172, 5.663], [0.951, 0.298, 5.944], [2.693, 2.35, 5.776], [10.4, 7.28, 5.664], [2.547, 5.174, 7.207], [3.906, 0.121, 8.575], [10.312, 8.784, 9.672], [8.208, 7.57, 8.564], [5.4, 6.366, 7.13], [3.919, 6.022, 5.08], [6.625, 0.3, 8.305], [1.715, 1.569, 8.105], [3.226, 2.056, 10.25], [4.995, 1.237, 6.471], [9.597, 8.398, 8.294], [3.162, 4.442, 8.535], [3.12, 7.67, 7.008], [1.366, 6.71, 5.262], [5.646, 5.083, 10.312], [8.585, 6.479, 22.078], [2.199, 10.0, 25.894], [2.2, 6.502, 25.898], [10.515, 0.424, 20.006], [4.125, 4.597, 21.767], [2.198, 3.0, 25.894], [7.058, 10.177, 20.711], [7.928, 8.286, 20.396], [4.381, 1.306, 21.774], [1.684, 6.343, 18.303], [3.216, 6.562, 21.893], [5.797, 6.734, 22.265], [5.566, 1.332, 19.978], [4.604, 4.752, 23.885], [2.76, 4.867, 20.215], [9.854, 4.758, 23.883], [3.35, 8.251, 25.47], [5.741, 10.034, 22.28], [8.57, 9.968, 22.127], [9.858, 8.25, 23.885], [8.026, 1.574, 21.019], [3.347, 1.25, 25.467], [7.125, 1.253, 24.081], [6.81, 3.024, 20.277], [0.764, 10.0, 24.365], [6.015, 6.502, 24.369], [4.441, 8.21, 21.645], [9.514, 8.217, 21.797], [9.851, 1.257, 23.882], [1.879, 4.752, 24.08], [9.891, 10.004, 25.833], [9.889, 3.005, 25.834], [5.252, 9.303, 20.001], [9.892, 6.502, 25.84], [2.696, 1.411, 16.878], [3.191, 2.829, 21.816], [9.475, 9.41, 18.6], [9.872, 4.83, 21.74], [7.129, 4.753, 24.079], [7.674, 6.016, 18.878], [8.148, 4.358, 20.945], [4.866, 10.107, 14.445], [4.601, 1.252, 23.884], [7.452, 6.502, 25.897], [4.642, 10.003, 25.842], [0.614, 9.968, 22.228], [7.051, 6.216, 20.707], [8.596, 1.252, 25.466], [2.796, 8.221, 20.024], [4.642, 6.5, 25.838], [8.601, 8.251, 25.469], [1.884, 8.251, 24.078], [3.347, 4.75, 25.468], [7.448, 3.004, 25.896], [7.132, 8.25, 24.08], [6.011, 3.003, 24.368], [7.45, 10.001, 25.895], [9.792, 1.158, 21.768], [4.933, 10.0, 17.398], [6.012, 10.001, 24.369], [10.63, 2.986, 22.176], [6.351, 7.912, 17.374], [0.762, 3.002, 24.365], [9.695, 5.011, 17.383], [8.599, 4.752, 25.468], [1.876, 1.251, 24.078], [6.324, 1.178, 17.732], [0.764, 6.503, 24.369], [5.74, 2.853, 22.238], [0.567, 3.344, 14.843], [4.606, 8.258, 23.887], [4.638, 3.002, 25.837], [7.756, 10.432, 18.761], [10.657, 10.463, 17.448], [4.86, 8.144, 18.434], [5.6, 4.643, 20.446], [4.221, 1.563, 12.478], [5.849, 9.286, 15.854], [3.677, 3.259, 16.118], [0.828, 8.174, 15.897], [0.951, 4.519, 18.042], [5.138, 6.93, 19.79], [0.995, 8.443, 11.91], [7.146, 10.52, 16.112], [6.625, 5.238, 16.688], [5.773, 7.639, 14.809], [7.039, 4.986, 13.714], [2.22, 10.016, 13.611], [6.038, 5.768, 15.026], [10.712, 5.284, 19.948], [0.643, 8.28, 13.793], [2.472, 0.548, 19.426], [9.1, 7.903, 17.462], [1.835, 6.409, 20.348], [1.351, 5.17, 15.975], [7.229, 2.747, 18.392], [3.633, 7.648, 17.036], [5.227, 2.269, 16.454], [4.353, 4.901, 15.277], [2.555, 2.931, 14.692], [2.382, 7.191, 14.222], [2.125, 6.916, 16.034], [9.831, 9.712, 13.792], [0.635, 6.556, 22.096], [8.311, 6.211, 17.17], [0.411, 2.796, 16.739], [10.019, 6.902, 13.733], [1.268, 1.41, 17.936], [1.724, 9.823, 20.546], [3.817, 10.236, 12.926], [0.94, 2.944, 19.113], [0.122, 0.337, 11.587], [10.723, 8.404, 20.065], [2.886, 3.975, 17.624]]}, "run_times": ["melt and quench of 2 cells with the learned potential PET-MAD, 64 runs (186 atoms): 3,165 to 6,610 s each on 4 vCPUs (AMD EPYC, Intel Xeon).", "r²SCAN relaxation, 128 runs (186 atoms): 113 to 1,153 s each on 16 vCPUs (AMD EPYC, Intel Xeon).", "HSE06 single point, 4 runs (186 atoms): 591 to 1,228 s each on 16 vCPUs (AMD EPYC, Intel Xeon)."]}